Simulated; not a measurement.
{"formula": "K4CoO4", "space_group": "P4_2/nmc", "property": "phonon spectrum", "method": {"name": "harmonic phonons by finite displacements in r²SCAN+U", "program": "The DFT code for the forces and phonopy 4.13 for the interpolation, with our own scripts for the force constants and sums", "known_error": "In our tests of r²SCAN on magnetic insulators, mostly with a U, the highest optical frequency at Γ, without any longitudinal shift, was typically 1% from the measured one and at worst 35% (17 crystals), and the entropy, which lacks the spins' part, up to 22% too low (4)."}, "notes": ["The force constants are from frozen waves at 6 distinct wavevectors, on a superlattice that is at least 11 Å across.", "The LO–TO splitting is from Born charges and ε∞ found by perturbation theory with PBEsol+U, on the crystal as relaxed in PBEsol+U, with a U of 3.32 eV on Co, so the longitudinal modes and the highest frequency are less sure than the rest.", "The sums over the modes are given whether or not the crystal survives to each temperature, and leave out anharmonicity, thermal expansion and the spins' part.", "An instability between the calculated wavevectors could be missed, as could a weak one to a uniform strain.", "The Debye temperature is that of a Debye spectrum with the same mean frequency, and can lie far from the usual one, which rests on the sound waves.", "The dispersion's lines are in the reciprocal axes of the conventional cell, and run from Γ up to the wave that doubles the primitive cell. A point with * is interpolated, which is least sure for the lowest branches, and can make a real mode imaginary. At ζ = 0 the longitudinal modes have their shift for that direction.", "The remaining notes are on the crystal's structure and ground state.", "In our tests on oxides, the gap in r²SCAN with a U missed measured ones by 0.5 eV on average, and was about as often too wide as too narrow.", "r²SCAN+U can choose the wrong magnetic order, or give one to a crystal that really has none."], "caution": "The crystal's structure or ground state is in some doubt; see the notes after the results.", "structure": {"origin_choice": 2, "cell": {"a": 7.332, "c": 5.906}, "sites": [["K", "8g", 0.25, 0.0316, 0.6211], ["Co", "2a", 0.75, 0.25, 0.75], ["O", "8g", 0.25, 0.5491, 0.0715]], "relaxed_in": "r²SCAN+U (U = 2.3 eV on Co)", "starting_structure": "a calculated one from the Alexandria database"}, "values": {"has_imaginary_modes": false, "highest_frequency_cm-1": 658, "optical_frequencies_at_gamma_cm-1": [68, 79, 85, 85, 93, 93, 100, 114, 115, 115, 119, 121, 121, 135, 139, 139, 143, 158, 158, 165, 166, 166, 172, 172, 182, 182, 186, 186, 194, 196, 197, 197, 198, 280, 282, 300, 300, 302, 307, 320, 329, 329, 331, 593, 593, 602, 602, 605, 611, 652, 655], "frequencies_at_zone_boundary_cm-1": {"M": [44, 44, 59, 59, 90, 90, 92, 92, 106, 106, 110, 110, 118, 118, 129, 129, 131, 131, 153, 153, 155, 155, 172, 172, 173, 173, 176, 176, 183, 183, 191, 191, 198, 198, 206, 206, 287, 287, 309, 309, 310, 310, 315, 315, 321, 321, 589, 589, 592, 592, 645, 645, 653, 653], "R": [44, 44, 66, 66, 75, 75, 87, 87, 96, 96, 112, 112, 118, 118, 127, 127, 137, 137, 138, 138, 151, 151, 165, 165, 170, 170, 185, 185, 185, 185, 191, 191, 197, 197, 206, 206, 286, 286, 289, 289, 326, 326, 332, 332, 334, 334, 593, 593, 604, 604, 623, 623, 657, 657], "Z": [45, 45, 58, 58, 71, 71, 75, 75, 82, 82, 114, 114, 122, 122, 124, 124, 140, 140, 143, 143, 144, 144, 170, 170, 172, 172, 181, 181, 184, 184, 185, 185, 190, 190, 219, 219, 292, 292, 294, 294, 305, 305, 342, 342, 344, 344, 588, 588, 597, 597, 630, 630, 658, 658], "X": [54, 54, 64, 64, 76, 76, 96, 96, 100, 100, 112, 112, 117, 117, 119, 119, 132, 132, 145, 145, 159, 159, 167, 167, 170, 170, 179, 179, 180, 180, 189, 189, 199, 199, 216, 216, 291, 291, 297, 297, 315, 315, 318, 318, 325, 325, 596, 596, 597, 597, 637, 637, 654, 654], "A": [75, 75, 75, 75, 84, 84, 89, 89, 103, 103, 103, 103, 113, 113, 125, 125, 135, 135, 135, 135, 141, 141, 168, 168, 180, 180, 185, 185, 185, 185, 197, 197, 197, 197, 200, 200, 283, 283, 295, 295, 323, 323, 323, 323, 334, 334, 606, 606, 611, 611, 611, 611, 656, 656]}, "dispersion_cm-1": {"(ζ, 0, 0)": {"ζ = 0": [0, 0, 0, 68, 79, 85, 90, 93, 93, 100, 114, 115, 119, 119, 121, 121, 135, 139, 139, 143, 158, 159, 165, 166, 166, 172, 179, 182, 186, 186, 194, 196, 197, 197, 198, 222, 280, 282, 300, 302, 307, 315, 320, 329, 329, 331, 593, 602, 602, 605, 611, 642, 652, 655], "ζ = 1/4*": [27, 35, 50, 69, 76, 86, 90, 93, 101, 102, 104, 115, 116, 118, 122, 126, 130, 140, 143, 143, 154, 156, 165, 168, 172, 174, 175, 179, 181, 184, 190, 195, 197, 200, 207, 220, 283, 285, 297, 306, 310, 312, 319, 325, 326, 330, 594, 596, 601, 602, 624, 642, 652, 655], "ζ = 1/2": [54, 54, 64, 64, 76, 76, 96, 96, 100, 100, 112, 112, 117, 117, 119, 119, 132, 132, 145, 145, 159, 159, 167, 167, 170, 170, 179, 179, 180, 180, 189, 189, 199, 199, 216, 216, 291, 291, 297, 297, 315, 315, 318, 318, 325, 325, 596, 596, 597, 597, 637, 637, 654, 654]}, "(ζ, ζ, 0)": {"ζ = 0": [0, 0, 0, 68, 79, 85, 90, 93, 93, 100, 114, 115, 119, 119, 121, 121, 135, 139, 139, 143, 158, 159, 165, 166, 166, 172, 179, 182, 186, 186, 194, 196, 197, 197, 198, 222, 280, 282, 300, 302, 307, 315, 320, 329, 329, 331, 593, 602, 602, 605, 611, 642, 652, 655], "ζ = 1/4*": [30, 34, 66, 78, 79, 87, 88, 96, 103, 103, 106, 106, 106, 110, 131, 133, 133, 137, 143, 149, 153, 154, 164, 165, 171, 172, 177, 181, 183, 185, 194, 196, 198, 202, 204, 211, 286, 287, 304, 306, 307, 311, 317, 320, 324, 329, 591, 594, 597, 599, 632, 645, 653, 654], "ζ = 1/2": [44, 44, 59, 59, 90, 90, 92, 92, 106, 106, 110, 110, 118, 118, 129, 129, 131, 131, 153, 153, 155, 155, 172, 172, 173, 173, 176, 176, 183, 183, 191, 191, 198, 198, 206, 206, 287, 287, 309, 309, 310, 310, 315, 315, 321, 321, 589, 589, 592, 592, 645, 645, 653, 653]}, "(0, 0, ζ)": {"ζ = 0": [0, 0, 0, 68, 79, 85, 85, 93, 93, 100, 114, 115, 115, 119, 121, 121, 135, 139, 139, 158, 159, 159, 165, 166, 166, 172, 172, 182, 182, 186, 186, 194, 197, 197, 198, 244, 280, 282, 300, 300, 302, 307, 320, 329, 329, 353, 593, 593, 602, 602, 605, 652, 653, 655], "ζ = 1/4*": [32, 32, 67, 67, 67, 68, 76, 88, 88, 97, 97, 107, 118, 123, 123, 123, 131, 143, 143, 153, 154, 158, 168, 168, 170, 172, 172, 184, 184, 188, 188, 190, 191, 192, 204, 235, 283, 288, 299, 299, 302, 302, 331, 337, 337, 350, 591, 591, 600, 600, 613, 644, 656, 657], "ζ = 1/2": [45, 45, 58, 58, 71, 71, 75, 75, 82, 82, 114, 114, 122, 122, 124, 124, 140, 140, 143, 143, 144, 144, 170, 170, 172, 172, 181, 181, 184, 184, 185, 185, 190, 190, 219, 219, 292, 292, 294, 294, 305, 305, 342, 342, 344, 344, 588, 588, 597, 597, 630, 630, 658, 658]}}, "density_of_states": {"bin_width_cm-1": 40, "percent_of_modes": [1, 9, 16, 15, 21, 4, 0, 11, 7, 0, 0, 0, 0, 0, 5, 5, 4]}, "mean_frequency_cm-1": 241, "mean_frequency_by_element_cm-1": {"K": 134, "Co": 287, "O": 336}, "debye_temperature_of_the_mean_frequency_K": 462, "widest_gap_cm-1": 235, "branch_groups": [{"branches": 36, "range_cm-1": [0, 244], "kinetic_energy_percent": {"K": 66, "O": 25}}, {"branches": 10, "range_cm-1": [280, 353], "kinetic_energy_percent": {"O": 86, "Co": 12}}, {"branches": 8, "range_cm-1": [588, 658], "kinetic_energy_percent": {"O": 81, "Co": 19}}], "zero_point_energy_meV_per_atom": 44.8, "vibrational_free_energy_meV_per_atom": {"50 K": 44, "100 K": 41, "200 K": 25, "298 K": -1, "600 K": -119, "1000 K": -334}, "vibrational_entropy_J_per_K_mol_atoms": {"50 K": 2.9, "100 K": 9.6, "200 K": 20.9, "298 K": 29.1, "600 K": 45.1, "1000 K": 57.6}, "isochoric_heat_capacity_J_per_K_mol_atoms": {"50 K": 6.1, "100 K": 13.1, "200 K": 19.2, "298 K": 21.7, "600 K": 24.0, "1000 K": 24.6}, "isochoric_specific_heat_at_298_K_J_per_g_K": 0.698, "mean_on_site_force_constant_N_per_m": {"K": 47, "Co": 429, "O": 140}, "rms_displacement_along_one_axis_at_298_K_Å": {"K": 0.135, "Co": 0.098, "O": 0.13}, "rms_displacement_along_one_axis_at_0_K_Å": {"K": 0.062, "Co": 0.043, "O": 0.069}, "rms_displacement_by_axis_at_298_K_Å": {"K": {"c": 0.14, "perpendicular to c": 0.133}, "Co": {"c": 0.097, "perpendicular to c": 0.099}, "O": {"c": 0.139, "perpendicular to c": 0.126}}}, "ground_state": {"method": "r²SCAN+U", "program": "dft", "energy_above_hull_meV_per_atom": 20, "magnetic_order": "antiferromagnetic"}, "notes_on_the_results": {"notes": ["The optical frequencies at Γ are without the shift of the longitudinal modes, which takes none above the highest.", "The zone's boundary is listed only where a wave doubles the cell. The softest mode there has 51% of its kinetic energy on K, 28% on O and 21% on Co.", "The forces are those of its calculated antiferromagnetic order at 0 K.", "The remaining notes are on the crystal's structure and ground state.", "The crystal lies 20 meV per atom above another structure of this formula, one built by analogy with a form of K₄CrO₄, in space group P-1."]}, "run_times": {"this_property": ["r²SCAN+U single point, 40 runs (spin-polarised): from 17 s (18 atoms, 128 k-points) to 3.4 min (36 atoms, 64 k-points) on 16 vCPUs, summing to 53 min.", "PBEsol+U single point, 2 runs (18 atoms, spin-polarised): 25 s (36 k-points) and 42 s (175 k-points) on 4 vCPUs (Intel Xeon).", "PBEsol+U relaxation (18 atoms, 36 k-points, spin-polarised, 5 steps): 82 s on 4 vCPUs (Intel Xeon).", "PBEsol+U single point with band energies, 2 runs (18 atoms, 175 k-points, spin-polarised): 16 s (bands at 40 k-points) and 18 s (bands at 22 k-points) on 16 vCPUs (AMD EPYC).", "PBEsol+U DFPT permittivity and Born charges with their ground state (18 atoms, 48 k-points, further k-points of its own for the field's response, spin-polarised): 25 s on 16 vCPUs (AMD EPYC).", "phonopy, phonon spectrum and thermal properties from given force constants (18 atoms): 3 s on 4 vCPUs (AMD EPYC).", "phonopy, phonon density of states from given force constants (18 atoms): 2 s on 4 vCPUs (AMD EPYC).", "phonopy, phonon dispersion from given force constants (18 atoms): 2 s on 4 vCPUs (AMD EPYC).", "Together these used 15 vCPU-hours."]}}